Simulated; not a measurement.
{"formula": "La2Au3Al6", "space_group": "P-62m", "property": "Mössbauer parameters", "of": {"nucleus": "197Au"}, "method": {"name": "r²SCAN", "program": "dft", "known_error": "Those of linear gold(I) were 11 to 38% too small, and those of square-planar gold(III) up to 1.9 mm/s off, most of all where the measured one is near zero."}, "notes": ["Spin–orbit coupling is left out, which can move the gradients at and beside Au. In our tests it moved some heavy elements' by next to nothing, and Bi's in Bi₂Se₃ by over half.", "The line was fitted to shifts from −1.47 to +2.45 mm/s, so one outside that range may be further off."], "structure": {"cell": {"a": 7.916, "c": 4.273}, "sites": [["La", "2c", "1/3", "2/3", 0], ["Au", "3g", 0.3664, 0, 0.5], ["Al", "3f", 0.191, 0, 0], ["Al", "3g", 0.6976, 0, 0.5]], "relaxed_in": "r²SCAN", "starting_structure": "a calculated one from the Alexandria database"}, "values": {"sites": {"Au": {"isomer_shift_mm_per_s": null, "quadrupole_splitting_mm_per_s": -0.56, "Vzz_1e21_V_per_m2": -5.26, "asymmetry": 0.03, "Vzz_axis": "at right angles to c (towards a neighbouring Al)"}}}, "ground_state": {"method": "r²SCAN", "program": "dft", "energy_above_hull_meV_per_atom": 66, "magnetic_order": "none"}, "notes_on_the_results": {"notes": ["The parameters are for atoms at rest. Velocities are for the γ ray of 77.3 keV. The splitting has the sign of eQVzz, for the ground level's tabulated quadrupole moment Q of +547 mb (Stone, IAEA, INDC(NDS)-0833, 2021).", "At Au the isomer shift comes out as +5.11 mm/s.", "By Löwdin's projections in the DFT code, Au's d orbitals hold 9.52 electrons, and dxy + dx²−y² − (dxz + dyz)/2 − dz² is 0.00, with z along the axis of Vzz. These counts move charge from anions to cations, so they compare only between sites with like neighbours, and to about 0.03 electron. A positive imbalance makes Vzz more positive, but uneven p orbitals, which aren't counted, often outweigh it.", "The isomer shift is against a source in Pt, from the density at the nucleus by a straight line that is fitted to the measured shifts of 12 sites. It misses those by nearly a fifth of their range, so the shift isn't given as a value."]}, "run_times": {"this_property": ["r²SCAN single point with electric field gradients (11 atoms, 960 k-points): 30 s on 4 vCPUs (Intel Xeon).", "r²SCAN single point with electric field gradients on a coarser k-mesh as a check (11 atoms, 588 k-points): 18 s on 4 vCPUs (Intel Xeon).", "r²SCAN single point (11 atoms, 588 k-points): 29 s on 4 vCPUs (AMD EPYC).", "Together these used 5.1 vCPU-minutes."]}}